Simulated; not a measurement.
{"formula": "MnF2", "space_group": "P4_2/mnm", "property": "each d shell's own U and V, and the gap and moments with them", "method": {"name": "linear response for U and V, starting from the crystal as relaxed in r²SCAN+U (U = 1.7 eV on Mn)", "program": "dft", "settings": {"element": "Mn"}, "run_in": "PBEsol+U+V", "as_run": ["The DFT code calculated U and V by linear response in PBEsol, in the ground state's magnetic order and with no atom moved, and repeated that until they were self-consistent."], "by_quantity": ["band gap, spin moment of Mn: PBEsol with its own U and V"], "in_general": "U, the repulsion within a d shell, and V, that with the ligands' p shells, come from their occupations' response to shifted levels, self-consistently in PBEsol, on the ground state's structure and magnetic order. A U belongs to its functional and orbitals, here the 2+ ions'. Gaps missed measured ones by 0.7 eV on average. A 3d oxide's valence top can be falsely O p, as in LiCoO₂. The DFT code calculates the states, their responses and each U and V. Our own scripts take means, gaps and orbitals' shares from its outputs, and the middle of any V that it gives only as a range.", "caveats": ["U and V are calculated, but the orbitals on which they act were chosen here partly for giving gaps nearer to some measured ones, perhaps including this crystal's."]}, "notes": ["The DFT code calculated U and V by linear response in PBEsol, in the ground state's magnetic order and with no atom moved, and repeated that until they were self-consistent."], "values": {"mean_U_by_linear_response_in_eV": 5.67, "mean_V_to_the_ligands_by_linear_response_in_eV": 1.07, "band_gap_by_PBEsol+U+V_in_eV": 3.9, "largest_moment_of_an_atom_by_PBEsol+U+V_in_μB": 4.23, "d_share_of_the_valence-band_top_by_PBEsol+U+V_in_%": 52}, "structure": {"cell": {"a": 4.887, "c": 3.319}, "sites": [["Mn", "2a", 0, 0, 0], ["F", "4f", 0.3051, 0.3051, 0]], "relaxed_in": "r²SCAN+U (U = 1.7 eV on Mn)", "starting_structure": "a measured one from the Crystallography Open Database"}, "notes_on_the_results": {"notes": ["U: Mn 5.67 eV. V: Mn–F 1.28 eV at 2.11 Å and 0.97 eV at 2.14 Å.", "Raising the d levels of one Mn atom drives electrons out of its shell at 0.0323 per eV with the potential held, and at 0.0273 once the other electrons have responded. U is roughly the difference of those two rates' reciprocals.", "Occupations of the natural d orbitals, out of 1: Mn, 5.17 electrons, majority 1.00 × 5 and minority 0.06 × 2, 0.02 × 3.", "Band gap: U and V give 3.90 eV, the same U alone gives 3.94 eV, and plain PBEsol gives 2.03 eV.", "Moments within atomic spheres, with U and V, with the same U alone and with neither, in turn: Mn 4.23, 4.25 and 4.14 μB.", "Within 0.3 eV of the k-mesh's band edges, the valence band is 52% Mn d and 46% F p, and the conduction band almost wholly of other orbitals than Mn d and F p. Here d is counted on the 2+ ions' orbitals, and the other orbitals are all the rest, such as s bands and the other cations' empty shells."]}, "run_times": {"this_calculation": ["PBEsol+U+V self-consistent Hubbard parameters by DFPT with ground states and bands (6 atoms, 32 k-points, 8-point q-mesh, spin-polarised): 2.1 min on 4 vCPUs (Intel Xeon)."]}}